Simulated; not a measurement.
{"subject": "Diffusion of one Zn adatom at a B step (with a triangular microfacet) of Rh(111)", "series": ["Adatoms at a B step (with a triangular microfacet) of Rh(111), in which the adatom changes", "Zn adatoms at a B step (with a triangular microfacet) of metals' close-packed faces, in which the substrate's metal changes"], "substrate": "The cell has Rh₉₆ and one adatom, in 10.69 × 12.54 Å at 90°, and is 24.7 Å high. It was cut from the fcc crystal (a = 3.780 Å in PBEsol), with close-packed rows along x, and its lowest 48 atoms are held. The slab is the vicinal (3 3 2) face, whose straight steps have no kinks and lie only five or six rows apart. The clean slab was relaxed in each semilocal method, also from one random shake, which found nothing lower by over 0.02 eV. No other reconstruction was tried, whatever the real face does.", "method": {"PBEsol": "Plane-wave PAW in the DFT code, with a cutoff of 420 eV (the middle of a smooth one), 3 × 3 k-points centred on Γ, Gaussian smearing of 0.15 eV extrapolated to zero, and a dipole correction. Sites and saddles were run without spin, unless a test of each found a lower magnetic state. Each site and saddle is converged to 0.03 eV/Å on DFT's own forces, and each saddle's DFT curvature along its path is negative or nearly zero, unless a doubt says otherwise. Forces had an SCF tolerance of 1e-6 eV an atom, which is looser than the default. Each energy had the default, and the program's search for lower electronic states. In a magnetic slab that search keeps the order of the slab's moments.", "r²SCAN+rVV10": "Converged in the same way at its own lattice constant (+0.2%), with a cutoff of 450 eV. Its points began at PBEsol's, and it had no search of its own for other sites or paths.", "RPBE": "Converged in the same way at its own lattice constant (+1.9%), with a cutoff of 420 eV. Its points began at PBEsol's, and it had no search of its own for other sites or paths.", "search": "The learned potential PET-MAD-S v1.6.0, corrected to this case's 28 PBEsol points, proposed the structures. From 19 unlike places it found 7 sites and traced 5 paths between sites, and 3 exchanges with one surface atom, of which DFT followed the lowest if it came within about 0.6 eV of the hops. Every energy here is DFT's, but which sites a saddle joins, and the stability of each point in other directions, rest on that corrected potential.", "left_out": "The energies have no zero-point or thermal part, and no spin–orbit coupling. The cell is neutral, and the surface has no defects but those named."}, "known_errors": ["Against 5 measured barriers along steps, r²SCAN+rVV10's median error is 35% (0.27 eV), and against 10 measured Ehrlich–Schwoebel barriers it is 0.15 eV (120% of their mean size), with 0.68 eV the worst. PBEsol's are 39% and 136%, and RPBE's 30% and 98%. Always guessing the median measured value would err by 18% and 0.05 eV (44%), so both miss our marks. It was noticed afterwards that one measured descent probably counts from a trap at the step's brink. Counted so, r²SCAN+rVV10's median error falls to 0.10 eV (85%), which still misses. Real steps have kinks, at which descent can be easier. On flat faces, mostly of metals, r²SCAN+rVV10's barriers have a median error of 26% against 87 measurements, which misses our mark of 20%.", "Against 26 measured adsorption energies of metal atoms, nearly all on metals, r²SCAN+rVV10's median error is 26% (0.53 eV; always guessing the measured median gives 15%), and it binds too strongly in 21. That misses our mark of 10%.", "A harder search from other starts, begun on another potential, was made for 7 random cases of this sort (1 slower one had not ended, and may do worse). It changed none of 27 barriers by over 0.03 eV, and 1 more had a value in only one of the searches. Rearranged structures are only met by chance, and it met one over 0.1 eV below the usual search's lowest in none of those cases.", "In 4 random cases at steps, one more layer with a finer k-mesh and more vacuum changed barriers by a mean of 0.02 eV (4% of their mean size) and at most 0.05 eV, and adsorption energies by a mean of 0.01 eV (1% or less of their mean size) and at most 0.01 eV. It changed one case's Ehrlich–Schwoebel barriers by more, from +0.09 to -0.06 eV by a hop, and from -0.07 to -0.16 by exchange. Wider terraces weren't tried. "], "meanings": "An adsorption energy is from the clean slab and the free atom, and is negative where the atom binds. The terrace's hop runs along the step, between the first and second rows behind the edge's own. A barrier for descending counts from the lowest site at the brink, or from the terrace's if the brink has none. An Ehrlich–Schwoebel barrier is the descent's saddle less that of the terrace's hop. In an exchange the adatom takes the place of an atom of the edge, and pushes it out to the step's foot. Exchange on the terrace and along the foot isn't covered, though on some (100) faces it is the terrace's easier move.", "doubts": ["Some of these results are doubtful; see the notes after them."], "energies_eV": {"barrier for hopping on the terrace": {"PBEsol": 0.113, "r²SCAN+rVV10": 0.12, "RPBE": 0.087}, "barrier for hopping along the step's foot": {"PBEsol": 0.365, "r²SCAN+rVV10": 0.337, "RPBE": 0.282}, "barrier for descending by a hop": {"PBEsol": 0.422, "r²SCAN+rVV10": 0.435, "RPBE": 0.299}, "Ehrlich–Schwoebel barrier, by a hop": {"PBEsol": 0.325, "r²SCAN+rVV10": 0.352, "RPBE": 0.218}, "barrier for descending by exchange": {"PBEsol": 0.679, "r²SCAN+rVV10": 0.554, "RPBE": 0.622}, "Ehrlich–Schwoebel barrier, by exchange": {"PBEsol": 0.583, "r²SCAN+rVV10": 0.472, "RPBE": 0.541}, "energy at the step's foot, from the terrace": {"PBEsol": -0.715, "r²SCAN+rVV10": -0.713, "RPBE": -0.533}, "adsorption energy at the step's foot": {"PBEsol": -2.707, "r²SCAN+rVV10": -2.808, "RPBE": -1.759}}, "agreement_between_methods": ["The barrier for hopping along the step's foot spans 0.083 eV among these 3 methods, or 25% of their mean size.", "The adsorption energy at the step's foot spans 1.049 eV among these 3 methods, or 43% of their mean size.", "Of descent by a hop and descent by exchange, descent by a hop is lower in PBEsol, r²SCAN+rVV10 and RPBE.", "They agree on the sign of each energy that more than one of them gives."], "rates_per_second": {"about": "At 25, 100, 250 and 400 °C, for crossing one copy of that saddle from the site that its barrier counts from, by transition-state theory with no tunnelling or recrossing. Every method takes PBEsol's prefactors, which treat the adatom alone, on a held slab, as a quantum harmonic oscillator. The prefactors haven't been checked against measurements, and an error of 0.1 eV in a barrier changes a rate 49-fold at 25 °C and 5.6-fold at 400 °C.", "hopping on the terrace": {"prefactor": "2.0e12, 2.0e12, 2.0e12, 2.0e12 (from vibrations of 2.6, 2.6 and 5.6 THz at the site, and 3.4 and 5.7 THz across the saddle)", "note": "The barrier is under 3 kT from 100 °C in RPBE, and from 250 °C in PBEsol and r²SCAN+rVV10. The motion is then no longer by separate hops, and the rate is only a scale.", "PBEsol": "2.4e10, 5.8e10, 1.6e11, 2.8e11", "r²SCAN+rVV10": "1.8e10, 4.7e10, 1.4e11, 2.5e11", "RPBE": "6.6e10, 1.3e11, 2.8e11, 4.4e11", "fastest_over_slowest": "3.6, 2.8, 2.1, 1.8"}, "hopping along the step's foot": {"prefactor": "2.1e12, 2.1e12, 2.1e12, 2.1e12 (from vibrations of 2.5, 4.3 and 5.3 THz at the site, and 4.6 and 6.0 THz across the saddle)", "PBEsol": "1.4e6, 2.4e7, 6.3e8, 3.8e9", "r²SCAN+rVV10": "4.1e6, 5.8e7, 1.2e9, 6.2e9", "RPBE": "3.5e7, 3.2e8, 4.0e9, 1.6e10", "fastest_over_slowest": "25, 13, 6.3, 4.2"}, "descending by a hop": {"prefactor": "2.4e12, 2.4e12, 2.4e12, 2.4e12 (from vibrations of 2.4, 2.6 and 5.6 THz at the site, and 2.9 and 5.0 THz across the saddle)", "PBEsol": "1.8e5, 4.8e6, 2.1e8, 1.7e9", "r²SCAN+rVV10": "1.1e5, 3.2e6, 1.6e8, 1.3e9", "RPBE": "2.1e7, 2.2e8, 3.2e9, 1.4e10", "fastest_over_slowest": "2.0e2, 69, 20, 10"}, "descending by exchange": {"prefactor": "2.0e12, 2.0e12, 2.0e12, 2.0e12 (assumed to be that for hopping on the terrace, so these rates may be tenfold off or more)", "PBEsol": "6.5e0, 1.3e3, 5.6e5, 1.6e7", "r²SCAN+rVV10": "8.5e2, 6.4e4, 9.0e6, 1.4e8", "RPBE": "6.0e1, 7.8e3, 2.0e6, 4.3e7", "fastest_over_slowest": "1.3e2, 49, 16, 8.6"}}, "sites_and_saddles_in_PBEsol": {"terrace site": {"nearest_neighbours_A": "2 Rh at 2.49, 1 Rh at 2.50", "distance_beyond_the_edge's_row_A": -3.77, "height_over_the_edge's_row_A": 1.99, "most_displaced_atom_of_the_slab": "Rh, by 0.06 Å", "adatom's_Bader_charge_e": 0.33, "adatom's_Hirshfeld_moment_muB": 0.0, "change_in_the_work_function_eV": -0.31, "atoms_around_the_adatom_A": "Zn 0.00 0.00 0.00; Rh -1.38 -0.44 -2.03; Rh 1.38 -0.44 -2.03; Rh 0.00 1.89 -1.63; Rh 0.00 -2.71 -2.43; Rh -2.68 1.85 -1.65; Rh 2.68 1.85 -1.65; Rh 0.00 0.70 -4.01"}, "saddle on the terrace": {"energy_over_the_terrace_site_eV": 0.113, "nearest_neighbours_A": "2 Rh at 2.43", "distance_beyond_the_edge's_row_A": -3.35, "height_over_the_edge's_row_A": 2.04, "most_displaced_atom_of_the_slab": "Rh, by 0.07 Å", "adatom's_Bader_charge_e": 0.33, "adatom's_Hirshfeld_moment_muB": 0.0, "change_in_the_work_function_eV": -0.33, "adatom's_rough_share_of_the_motion_along_the_path": 0.99, "atoms_around_the_adatom_A": "Zn 0.00 0.00 0.00; Rh 0.72 1.50 -1.76; Rh -0.68 -0.86 -2.17; Rh -1.98 1.44 -1.74; Rh 2.03 -0.81 -2.13; Rh -0.65 3.68 -1.42; Rh -3.33 -0.81 -2.16; Rh 3.38 1.45 -1.77; Rh 0.69 -3.11 -2.55"}, "site at the brink": {"energy_over_the_terrace_site_eV": 0.016, "nearest_neighbours_A": "2 Rh at 2.49, 1 Rh at 2.51", "distance_beyond_the_edge's_row_A": -1.49, "height_over_the_edge's_row_A": 1.98, "most_displaced_atom_of_the_slab": "Rh, by 0.06 Å", "adatom's_Bader_charge_e": 0.31, "adatom's_Hirshfeld_moment_muB": 0.0, "change_in_the_work_function_eV": -0.31, "atoms_around_the_adatom_A": "Zn 0.00 0.00 0.00; Rh -1.38 -0.43 -2.03; Rh 1.38 -0.43 -2.03; Rh 0.00 1.87 -1.68; Rh 0.00 -2.66 -2.42; Rh -2.68 1.82 -1.69; Rh 2.68 1.82 -1.69; Rh 0.00 0.76 -4.00"}, "saddle of the descent by a hop": {"energy_over_the_terrace_site_eV": 0.438, "nearest_neighbours_A": "2 Rh at 2.46", "distance_beyond_the_edge's_row_A": 1.2, "height_over_the_edge's_row_A": 1.69, "most_displaced_atom_of_the_slab": "Rh, by 0.05 Å", "adatom's_Bader_charge_e": 0.26, "adatom's_Hirshfeld_moment_muB": 0.0, "change_in_the_work_function_eV": -0.25, "adatom's_rough_share_of_the_motion_along_the_path": 1.0, "atoms_around_the_adatom_A": "Zn 0.00 0.00 0.00; Rh 1.38 -0.87 -1.85; Rh -1.38 -0.87 -1.85; Rh 0.00 0.37 -3.72; Rh 0.00 -3.09 -2.22; Rh -1.34 2.64 -3.40; Rh 1.34 2.64 -3.40; Rh -4.02 -0.88 -1.87; Rh 4.02 -0.88 -1.87"}, "saddle of the descent by exchange": {"energy_over_the_terrace_site_eV": 0.696, "nearest_neighbours_A": "1 Rh at 2.40, 2 Rh at 2.48", "distance_beyond_the_edge's_row_A": -0.81, "height_over_the_edge's_row_A": 1.46, "most_displaced_atom_of_the_slab": "Rh, by 1.03 Å, with its neighbours 1 Zn at 2.40, 2 Rh at 2.48, 2 Rh at 2.76, 1 Rh at 2.92 Å", "adatom's_Bader_charge_e": 0.3, "adatom's_Hirshfeld_moment_muB": 0.0, "change_in_the_work_function_eV": -0.16, "adatom's_rough_share_of_the_motion_along_the_path": 0.29, "atoms_around_the_adatom_A": "Zn 0.00 0.00 0.00; Rh 0.00 2.07 -1.22; Rh 1.39 -1.23 -1.65; Rh -1.39 -1.23 -1.65; Rh 2.57 1.09 -1.29; Rh -2.58 1.09 -1.29; Rh 0.00 0.03 -3.54; Rh 0.00 -3.42 -2.04"}, "site at the step's foot": {"energy_over_the_terrace_site_eV": -0.715, "nearest_neighbours_A": "1 Rh at 2.50, 2 Rh at 2.60, 2 Rh at 2.63", "distance_beyond_the_edge's_row_A": 2.29, "height_over_the_edge's_row_A": -0.07, "most_displaced_atom_of_the_slab": "Rh, by 0.10 Å", "adatom's_Bader_charge_e": 0.33, "adatom's_Hirshfeld_moment_muB": 0.0, "change_in_the_work_function_eV": -0.06, "atoms_around_the_adatom_A": "Zn 0.00 0.00 0.00; Rh 0.00 -1.05 -2.27; Rh 1.35 1.27 -1.82; Rh -1.35 1.27 -1.82; Rh 1.34 -2.24 -0.30; Rh -1.35 -2.24 -0.30; Rh 2.68 -1.01 -2.19; Rh -2.68 -1.01 -2.19; Rh 0.00 3.53 -1.45"}, "saddle along the step's foot": {"energy_over_the_terrace_site_eV": -0.35, "nearest_neighbours_A": "1 Rh at 2.39, 1 Rh at 2.41, 2 Rh at 2.81", "distance_beyond_the_edge's_row_A": 2.3, "height_over_the_edge's_row_A": 0.02, "most_displaced_atom_of_the_slab": "Rh, by 0.13 Å", "adatom's_Bader_charge_e": 0.37, "adatom's_Hirshfeld_moment_muB": 0.0, "change_in_the_work_function_eV": -0.09, "adatom's_rough_share_of_the_motion_along_the_path": 0.98, "atoms_around_the_adatom_A": "Zn 0.00 0.00 0.00; Rh 0.00 1.34 -1.98; Rh 0.00 -2.38 -0.36; Rh -1.34 -1.00 -2.26; Rh 1.34 -1.00 -2.26; Rh -2.67 -2.28 -0.40; Rh 2.67 -2.28 -0.40; Rh 2.68 1.27 -1.95; Rh -2.68 1.27 -1.95; Rh -1.35 3.54 -1.55; Rh 1.35 3.54 -1.55"}}, "clean_surface": {"work_function_eV": {"PBEsol": 5.09, "r²SCAN+rVV10": 5.02, "RPBE": 4.78}, "largest_Hirshfeld_moment_of_an_atom_muB": {"PBEsol": 0.0, "r²SCAN+rVV10": 0.73, "RPBE": 0.0}}, "free_atom": {"moment_muB": {"PBEsol": 0.0, "r²SCAN+rVV10": 0.0, "RPBE": 0.0}}, "notes_on_the_results": {"doubts": ["The clean slab is magnetic in r²SCAN+rVV10 (up to 0.73 μB on an atom), but not in PBEsol and RPBE. That magnetism may be an error of the functional, which its values then carry."]}, "run_times": ["r²SCAN+rVV10 relaxation of a bulk metal in the DFT code (1 atoms): 9 s on 8 vCPUs (AMD EPYC).", "r²SCAN+rVV10 relaxation of a clean slab (96 atoms): 7,066 s on 16 vCPUs (AMD EPYC).", "PBEsol relaxation of a bulk metal in the DFT code (1 atoms): 8 s on 8 vCPUs (AMD EPYC).", "PBEsol relaxation of a clean slab, 2 runs (96 atoms): 196 to 647 s each on 16 vCPUs (AMD EPYC).", "search for sites and paths on the learned potential PET-MAD-S v1.6.0 (97 atoms): 287 s on 8 vCPUs (AMD EPYC).", "PBEsol single points that steer the search in the DFT code, 3 runs (97 atoms): 16 to 17 s each on one H100.", "search for sites and paths on the learned potential PET-MAD-S v1.6.0, corrected to the DFT points so far, 2 runs (97 atoms): 396 to 470 s each on 8 vCPUs (AMD EPYC).", "PBEsol points that settle a minimum, and its search for lower states, in the DFT code, 3 runs (97 atoms): 39 to 54 s each on one H100.", "PBEsol points that settle a saddle, and its search for lower states, in the DFT code, 4 runs (97 atoms): 42 to 55 s each on one H100.", "PBEsol single point of a clean slab, with the search for lower states, in the DFT code (96 atoms): 812 s on 16 vCPUs (AMD EPYC).", "PBEsol states of a free atom in the DFT code (1 atoms): 11 s on 8 vCPUs (AMD EPYC).", "PBEsol single points for the adatom's vibrations in the DFT code, 6 runs (97 atoms): 20 to 35 s each on one H100.", "r²SCAN+rVV10 single point of a clean slab, with the search for lower states, in the DFT code (96 atoms): 1,578 s on 16 vCPUs (AMD EPYC).", "r²SCAN+rVV10 states of a free atom in the DFT code (1 atoms): 23 s on 8 vCPUs (AMD EPYC).", "r²SCAN+rVV10 points that settle a minimum, and its search for lower states, in the DFT code, 3 runs (97 atoms): 57 to 63 s each on one H100.", "r²SCAN+rVV10 points that settle a saddle, and its search for lower states, in the DFT code, 4 runs (97 atoms): 61 to 110 s each on one H100.", "RPBE relaxation of a bulk metal in the DFT code (1 atoms): 8 s on 8 vCPUs (AMD EPYC).", "RPBE relaxation of a clean slab, 2 runs (96 atoms): 241 to 549 s each on 16 vCPUs (AMD EPYC).", "RPBE single point of a clean slab, with the search for lower states, in the DFT code (96 atoms): 771 s on 16 vCPUs (AMD EPYC).", "RPBE states of a free atom in the DFT code (1 atoms): 7 s on 8 vCPUs (AMD EPYC).", "RPBE points that settle a minimum, and its search for lower states, in the DFT code, 3 runs (97 atoms): 37 to 54 s each on one H100.", "RPBE points that settle a saddle, and its search for lower states, in the DFT code, 4 runs (97 atoms): 37 to 55 s each on one H100."]}